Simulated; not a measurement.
{"formula": "BeGeP2", "space_group": "I-42d", "property": "point defect", "of": {"defect": "Sb on Ge's site"}, "method": {"name": "HSE06 supercell at one k-point, with the atoms held where r²SCAN left them after a search in PBEsol, and corrected for its size", "program": "VASP 6.6.1, with our DFT code for the band gap and the permittivities, our DFT code for the step to the valence-band top, and pydefect 0.10.1 for the correction", "known_error": "Twenty donors' levels were 0.13 eV from measured ones on average, but the eight deeper than 0.1 eV were 0.3 off and the worst 1.2. Any check of this hybrid's levels against measurement, here or in the notes, used r²SCAN's step from the supercell's highest filled level to the valence-band top. None was repeated with the hybrid's own step, which is used here. That step is calculated in our DFT code, and is taken to be the same in VASP."}, "notes": ["Charges from +1 to −1 were calculated, in a supercell of 48 atoms whose images lie 9.7 Å apart. There, at one mean-value k-point, away from Γ, VASP relaxed seven defect structures with PBEsol, and then, with r²SCAN, the best at each charge that the defect held. A relaxation stops, often at its first step in the second functional, once it is predicted to gain under 4 meV more in the first or 8 meV in the second, and that gain is counted. One that runs out of steps may have up to 50 meV left. The size correction (after Kumagai and Oba) uses a static permittivity of 10.6 to 10.9 by axis.", "Only the nearest neighbours are listed, so longer bonds may be left out.", "The remaining notes are on the crystal's structure and ground state.", "The gap in r²SCAN is typically 20 to 30% too narrow, by our tests."], "caution": "Some of these results are doubtful; see the notes after them.", "structure": {"cell": {"a": 5.185, "c": 10.399}, "sites": [["Be", "4a", 0, 0, 0], ["Ge", "4b", 0, 0, 0.5], ["P", "8d", 0.2245, 0.25, 0.125]], "relaxed_in": "r²SCAN", "starting_structure": "a calculated one from the Materials Project"}, "values": {"host_band_gap_eV": 1.62, "stable_charges": [1, 0], "further_charges_may_be_stable": true, "transition_levels": [{"charges": "+1/0", "above_valence_band_eV": null, "below_conduction_band_eV": null}]}, "ground_state": {"method": "r²SCAN", "program": "our DFT code", "energy_above_hull_meV_per_atom": 0, "magnetic_order": "none"}, "notes_on_the_results": {"notes": ["VASP then ran HSE06 on three of the defect's structures and on the perfect cell, with the atoms held. Those are the states that were stable in r²SCAN or might become so, and the hybrid hasn't tested any other charge. The valence-band top is the perfect cell's highest level, moved by HSE06's own step from its k-point to the true top, and the gap of 1.6 eV is HSE06's by our DFT code. The step from the perfect cell's highest filled level to the valence-band top is 0.63 eV, by two HSE06 runs in our DFT code on r²SCAN's structures: the perfect supercell at its one k-point, and the crystal's own cell on a k-mesh. Having only one k-point shifts that level, usually downwards through the exact exchange, and counting the step from it cancels that error.", "A carrier is widely spread in the hybrid. In so small a cell its exchange with itself and the size correction then make its level too deep, so that isn't settled.", "A charge of −1 isn't counted, since its last carriers are probably the band's own, which only so small a cell holds near the defect.", "As the Fermi level rises through the gap, the defect's charge seems to go from +1 to 0, then −1. (+1/0) isn't settled, and came out 1.28 eV above the valence-band top and 0.33 eV below the conduction-band bottom. (0/−1) isn't settled, and came out 1.54 eV above the valence-band top and 0.07 eV below the conduction-band bottom.", "Counting from the valence-band top, the study from r²SCAN's energies, in the same gap, has (+1/0) at 1.39 eV.", "At a charge of +1, it has 4 P at 2.47 Å, where Ge had 4 P at 2.33 Å. At a charge of 0, with one unpaired electron and 41% of the atoms' spin on one Sb and four P, it has 4 P at 2.49 Å, where Ge had 4 P at 2.33 Å. At a charge of −1, it has 4 P at 2.52 Å, where Ge had 4 P at 2.33 Å.", "At a charge of 0 and −1 a carrier has a wide orbital, which in so small a cell gains up to 0.16 eV too much by exchange with itself, so it may be bound that much less.", "At a charge of −1 the extra electrons spread widely from each of the search's usual starting structures that settled in PBEsol, whose conduction band lies too low. So three distorted starting structures were relaxed again at a k-point where that band lies 0.48 eV higher. None gave a settled structure with those electrons localised in the gap. A DX centre isn't ruled out."]}, "run_times": {"this_property": ["Our DFT code, r²SCAN single point (8 atoms, 75 k-points): 6 s on 4 vCPUs (AMD EPYC).", "Our DFT code, HSE06 single point with band energies (8 atoms, 147 k-points, bands at 1 k-point): 7.2 min on 16 vCPUs (AMD EPYC).", "Our DFT code, r²SCAN single point with band energies (8 atoms, 147 k-points, bands at 4 k-points): 7 s on 4 vCPUs (AMD EPYC).", "Our DFT code, r²SCAN DFPT Γ-point phonons, permittivity and Born charges with their ground state (8 atoms, 147 k-points, further k-points of its own for the field's response): 70 s on 4 vCPUs (Intel Xeon Platinum 8488C).", "pydefect, finite-size charge corrections, 9 runs: 2 to 3 s each on 4 vCPUs (AMD EPYC), summing to 22 s.", "Our DFT code, HSE06 single point of the perfect supercell for the step to the valence-band top (48 atoms, 1 k-point): 12 s on 16 vCPUs (Intel Xeon).", "Our DFT code, HSE06 single point with band edges for the step to the valence-band top (8 atoms, 180 k-points): 16 s on 16 vCPUs (Intel Xeon).", "Its runs, timed or not, include those on the perfect crystal, and the semilocal search for the defect's structures."]}}